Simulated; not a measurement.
{"formula": "Pd6CuAl5", "space_group": "Immm", "property": "plasma frequency and Fermi velocity", "method": {"name": "r²SCAN", "program": "The DFT code and BoltzTraP2 26.3.1", "known_error": "In our tests on 28 metals, its plasma frequencies missed the measured ones by 13% in the median and were mostly too high, most of all in the magnets Fe and FeSn, at 1.7 and 2.6 times the measured."}, "notes": ["BoltzTraP2 interpolated the bands from 1331 irreducible k-points. The sums over the Fermi surface are at 300 K, without spin–orbit coupling. The plasma frequency is Drude's, unscreened. All electrons are taken to have one mean free path λ, which isn't calculated. Correlations that make electrons heavier are left out."], "structure": {"cell": {"a": 4.283, "b": 6.102, "c": 12.865}, "sites": [["Pd", "4g", 0, 0.257, 0], ["Pd", "8l", 0, 0.2468, 0.3304], ["Cu", "2b", 0, 0.5, 0.5], ["Al", "2c", 0.5, 0.5, 0], ["Al", "4i", 0, 0, 0.1618], ["Al", "4j", 0.5, 0, 0.3331]], "relaxed_in": "r²SCAN", "starting_structure": "a calculated one from the Alexandria database"}, "values": {"plasma_frequency_eV": 7.03, "rms_fermi_velocity_1e5_m_per_s": 8.9, "resistivity_times_mean_free_path_1e-16_ohm_m2": 9.23, "lowest_plasma_frequency_eV": 6.73, "highest_plasma_frequency_eV": 7.44, "resistivity_times_mean_free_path_along_best_axis_1e-16_ohm_m2": 8.43, "resistivity_times_mean_free_path_along_worst_axis_1e-16_ohm_m2": 10.1}, "ground_state": {"method": "r²SCAN", "program": "dft", "energy_above_hull_meV_per_atom": 23, "magnetic_order": "none"}, "notes_on_the_results": {"notes": ["The plasma frequency is 7.44 eV along b, 6.90 along a and 6.73 along c, with a root mean square of 7.03. On their own k-mesh, these sums have 0.33 states per eV and atom at the Fermi level.", "The resistivity times λ is 8.43 × 10⁻¹⁶ Ω m² along b, 9.34 along a and 10.1 along c, with a harmonic mean of 9.23."]}, "run_times": {"this_property": ["r²SCAN single point with band energies, 8 runs (12 atoms, 243 k-points): from 11 s (bands at 93 k-points) to 18 s (bands at 666 k-points) on 16 vCPUs (AMD EPYC), summing to 1.9 min.", "BoltzTraP2, band interpolation and Boltzmann transport, 4 runs (12 atoms, 7 bands): from 10 s (93 irreducible k-points) to 19 s (1,331 irreducible k-points) on 4 vCPUs (AMD EPYC), summing to 53 s.", "Together these used 34 vCPU-minutes."]}}